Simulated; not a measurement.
{"property": "hyperfine couplings of a paramagnetic defect, as ESR and ENDOR would see them", "host": "wurtzite AlN", "formula": "AlN", "defect": "B on a site of Al next to Sc on a site of Al", "symbol": "B_Al–Sc_Al", "charge": -1, "spin_S": "1/2", "method": "Every coupling is calculated by DFT, and not measured, in the plane-wave PAW program VASP 6.6.1 (a patched build), with the tensors as in Szász, Hornos, Marsman and Gali (Phys. Rev. B 88, 075202). Each is under its method's name: the screened hybrid HSE06; DD-PBE0, an unscreened hybrid with a share of 1/ε∞ = 0.236 of exact exchange (with ε∞ from r²SCAN in our DFT code); the meta-GGA r²SCAN; or the GGA PBEsol. With less exact exchange a trapped carrier tends to spread further. The cell has 160 sites, on r²SCAN's lattice from our DFT code, with the Γ point alone, a cutoff of 400 eV and the PAW files Al_GW, B, N and Sc_sv. The starting structure and the spin came from an earlier search over sites, shapes and spins, in r²SCAN and HSE06 in our DFT code. HSE06 relaxed it at that spin, aiming at forces under 0.05 eV/Å. Each method was then made self-consistent at that one structure and spin, from HSE06's orbitals. To show the one k-point's error, which is probably smaller in the hybrids, PBEsol was also run on a 2×2×2 Monkhorst–Pack mesh. The contact term includes VASP's perturbative term for the core's polarisation at B, N and Sc, which VASP finds with a GGA's potential in every method. It leaves out the frozen core's polarisation at Al. The calculation is scalar-relativistic, with no spin–orbit coupling, and so has no g shift and no orbital term. It has no vibrations either. Nuclear spins, moments and abundances are from EasySpin's table, after Stone (IAEA INDC(NDS)-0658 and 0650).", "lab_check": "Couplings of a host's own d metal, or of a guest like it, with spin in its d shell are hardly checked, and may be as poor as those of other transition metals. For transition-metal guests' own nuclei, the method missed its check against 28 measured couplings: HSE06's median error in a coupling's size was 39%, with 8 within 30%. DD-PBE0's was 39%, r²SCAN's 51% and PBEsol's 48%. Even the 16 d³ and d⁵ ions of V to Fe, which have little orbital moment, were all too small in size in HSE06, by 30 to 57%. The 5 d⁷ and d⁸ ions of Co, Ni and Cu, whose orbital term is left out, were all too large, by 15 to 216%. For nuclei other than transition-metal guests' own, the method passed its check against 73 measured couplings of 45 centres: HSE06's median error in a coupling's size was 7%, with 65 within 30%. DD-PBE0's was 7%, r²SCAN's 10% and PBEsol's 19%. HSE06's median error in 16 measured quadrupole couplings' sizes was 8%, and 58 of 71 centres had the point group of their source's model. Signs weren't checked, and many of the measured values were read from abstracts or from others' tables. Another 8 measured centres have no finished calculation.", "known_error": "In tests in HSE06 on a few centres, the largest coupling of the atom with the most spin changed by up to 7% in a cell twice as large (5 centres, in SiC, AlN, Si₃N₄ and HfO₂), by up to 3% with a higher cutoff and finer grids (9 centres), and by under 1% when relaxed further (10). In the first two of those tests, weaker couplings changed by up to 11% and 6%. All of those were at the Γ point. For five more centres in smaller cells of InGaZnO₄, In₂O₃ and ZnO, three of them at a mean-value point, the higher cutoff and finer grids changed none by over 4%. In narrower gaps the spin reaches further, and the errors are larger: for Se⁺ in Si, in PBEsol, 512 sites on a mesh changed the nearest Si's coupling by about 20%, and a weaker one by over a factor of two. Each PAW file was tested on a few small radicals or free ions, against all-electron X2C in PySCF in the same functional, with the coupling's operator by our own code. Each isotope below has VASP's error in a for the worst test with s-like spin, and for the worst with pure p or d spin, whose a comes from polarisation alone, where there was such a test. Those errors are percentages of the all-electron HSE06 value, and a positive one lies on the side away from zero. With p or d spin, much of r²SCAN's and PBEsol's difference from HSE06 in a is this error in the core's treatment, so b and the atoms' spins compare the functionals more fairly. The field gradients weren't tested in that way. Quadrupole couplings of B, Zn, Ga, Ge and In may be somewhat off. Searching 61 defects again, with three times the random moves, found a lower state at 7 of their 183 stable charges (4%).", "definitions": "Couplings are for H = S·A·I, with the state's whole spin S, and include the sign of the isotope's magnetic moment. The isotropic part a is the contact term. The axial part b is half of the dipolar principal value of largest size, so an axial tensor has a + 2b along its axis and a − b across it. At g = 2, 28.0 MHz splits a line by 1 mT. Vzz is the electric field gradient's principal value of largest size, and η is |Vxx − Vyy|/|Vzz|. In the methods other than HSE06, b and Vzz are from the principal values whose axes lie nearest to HSE06's. An atom's spin is the net spin, in electrons, of all the space that is nearer to it than to any other atom, so a vacancy's is shared among its neighbours. The parts by angular momentum are those within its PAW sphere, which misses much of a diffuse orbital and can take in some of a neighbour's. Places are in Å from the defect's middle. They and the axes are in the Cartesian frame of the primitive cell below. A small v is a vacancy.", "notes": ["Spin lies in the d shell of Sc. Except in high-spin d⁵ and octahedral d³, the missing orbital term can change its couplings by up to a factor of three, or even their sign.", "The quadrupole coupling of Al may be somewhat too small, through its PAW file."], "structure_in_HSE06": {"in_words": "One B lies on a 4-fold site of Al, with 4 N at 1.55 to 1.72 Å. One Sc lies on a 4-fold site of Al, with 5 N at 2.08 to 2.86 Å. Those two atoms are 3.14 Å apart.", "atoms_as_element_x_y_z_spin": ["B -0.76 -1.37 0.10 0.03", "Sc 0.76 1.37 -0.10 0.34", "N -0.86 0.07 -0.46 0.05", "N -2.11 -2.18 -0.44 0.00", "N -0.71 -1.34 1.78 0.00", "N 0.68 -2.13 -0.45 0.00", "N 2.55 0.41 -0.59 0.01", "N 0.90 3.40 -0.55 0.04", "N 0.85 1.39 2.04 0.00"]}, "spin_on_all_atoms_by_element": {"HSE06": {"Al": 0.35, "B": 0.03, "N": 0.28, "Sc": 0.34}, "DD-PBE0": {"Al": 0.35, "B": 0.03, "N": 0.28, "Sc": 0.34}, "r²SCAN": {"Al": 0.34, "B": 0.03, "N": 0.3, "Sc": 0.33}, "PBEsol": {"Al": 0.38, "B": 0.02, "N": 0.33, "Sc": 0.27}, "PBEsol on the mesh": {"Al": 0.36, "B": 0.03, "N": 0.29, "Sc": 0.33}}, "isotopes": {"⁴⁵Sc": {"I": "7/2", "γ/2π_MHz/T": 10.359, "Q_barn": -0.22, "natural_abundance_percent": 100.0, "tests_on_radicals": {"with pure d spin": {"all_electron_a_in_HSE06_MHz": -230, "VASP's_error_percent": {"HSE06": 3, "r²SCAN": -24, "PBEsol": 4}}, "with s-like spin": {"all_electron_a_in_HSE06_MHz": 1569, "VASP's_error_percent": {"HSE06": -4, "r²SCAN": 1, "PBEsol": -4}}, "VASP's_error_in_b_in_HSE06_percent": 13}}, "¹¹B": {"I": "3/2", "γ/2π_MHz/T": 13.663, "Q_barn": 0.04059, "natural_abundance_percent": 80.1, "tests_on_radicals": {"with s-like spin": {"all_electron_a_in_HSE06_MHz": 375, "VASP's_error_percent": {"HSE06": 1, "r²SCAN": 2, "PBEsol": 4}}, "with pure p spin": {"all_electron_a_in_HSE06_MHz": -22.0, "VASP's_error_percent": {"HSE06": 99, "r²SCAN": -81, "PBEsol": 5}}, "VASP's_error_in_b_in_HSE06_percent": 2}}, "²⁷Al": {"I": "5/2", "γ/2π_MHz/T": 11.103, "Q_barn": 0.1466, "natural_abundance_percent": 100.0, "tests_on_radicals": {"with s-like spin": {"all_electron_a_in_HSE06_MHz": 640, "VASP's_error_percent": {"HSE06": -1, "r²SCAN": -5, "PBEsol": 0}}, "with pure p spin": {"all_electron_a_in_HSE06_MHz": -118, "VASP's_error_percent": {"HSE06": 4, "r²SCAN": 11, "PBEsol": -4}}, "VASP's_error_in_b_in_HSE06_percent": 0}}, "¹⁴N": {"I": "1", "γ/2π_MHz/T": 3.078, "Q_barn": 0.02044, "natural_abundance_percent": 99.632, "tests_on_radicals": {"with s-like spin": {"all_electron_a_in_HSE06_MHz": 127, "VASP's_error_percent": {"HSE06": 2, "r²SCAN": 13, "PBEsol": 5}}, "with pure p spin": {"all_electron_a_in_HSE06_MHz": 26.2, "VASP's_error_percent": {"HSE06": 6, "r²SCAN": 67, "PBEsol": 22}}, "VASP's_error_in_b_in_HSE06_percent": 3}}}, "about_the_shells": "No symmetry was imposed on the runs. The approximate point group has those of the crystal's operations that keep the nearby atoms within 0.07 Å (0.2 Å in a flexible network, if its bonds match), and the main spins and their couplings within 15%, in HSE06 or on a mesh if one was run. Spins and tensors are averaged over it, since the supercell and its k-point often have less symmetry than the defect. Where they split like nuclei by more than that, the group found is too low. A shell is the nuclei of one element that lie about as far from the defect's middle and whose principal values match within about 5% of the largest, by symmetry or by chance. Its values are their mean, and its place, neighbours and axis are those of one of them. Only the defect's own atoms, those with the most spin and the most strongly coupled are given, and none that lies nearly as close to the defect's image in the next cell. The values are for one frozen structure, whose spin can be gathered on fewer atoms than ESR finds. A real centre that hops or tunnels between like distortions shows their average, and one on another of the host's sites may differ.", "approximate_point_group": "C1", "shells": [{"nucleus": "⁴⁵Sc", "count": 1, "role": "the defect's own and the one with the most spin in HSE06", "place_Å": "0.76 1.37 -0.10", "neighbours": "5 N at 2.08 to 2.86 Å", "spin_on_each_atom": {"HSE06": 0.343, "DD-PBE0": 0.342, "r²SCAN": 0.326, "PBEsol": 0.273, "PBEsol on the mesh": 0.326}, "spin_in_its_sphere_in_HSE06": {"s": 0.009, "p": 0.015, "d": 0.271}, "core's_part_of_a_in_HSE06_MHz": -49.5, "axial_b_MHz": {"HSE06": 20.3, "DD-PBE0": 20.4, "r²SCAN": 18.9, "PBEsol": 16.6, "PBEsol on the mesh": 19.8}, "principal_values_in_HSE06_MHz": [74.5, 23.7, 3.81], "axis_of_b_in_HSE06": "0.73 -0.40 0.55", "quadrupole_coupling_eQVzz/h_MHz": {"HSE06": -22.6, "DD-PBE0": -22.7, "r²SCAN": -21.2, "PBEsol": -20.4, "PBEsol on the mesh": -21.2}, "η_in_HSE06": 0.76}, {"nucleus": "¹¹B", "count": 1, "role": "the defect's own", "place_Å": "-0.76 -1.37 0.10", "from_the_nearest_atom_with_the_most_spin_Å": 3.14, "neighbours": "4 N at 1.55 to 1.72 Å", "spin_on_each_atom": {"HSE06": 0.028, "DD-PBE0": 0.028, "r²SCAN": 0.03, "PBEsol": 0.024, "PBEsol on the mesh": 0.027}, "spin_in_its_sphere_in_HSE06": {"s": 0.011, "p": 0.016}, "isotropic_a_MHz": {"HSE06": 60.6, "DD-PBE0": 60.5, "r²SCAN": 66.8, "PBEsol": 61.1, "PBEsol on the mesh": 56.6}, "core's_part_of_a_in_HSE06_MHz": -1.19, "axial_b_MHz": {"HSE06": 2.5, "DD-PBE0": 2.51, "r²SCAN": 2.54, "PBEsol": 1.77, "PBEsol on the mesh": 2.35}, "principal_values_in_HSE06_MHz": [65.7, 58.2, 58.1], "axis_of_b_in_HSE06": "0.03 0.94 -0.33", "quadrupole_coupling_eQVzz/h_MHz": {"HSE06": -1.0, "DD-PBE0": -1.0, "r²SCAN": -0.99, "PBEsol": -0.83, "PBEsol on the mesh": -0.93}, "η_in_HSE06": 0.46}, {"nucleus": "²⁷Al", "count": 1, "place_Å": "2.45 4.14 0.07", "from_the_nearest_atom_with_the_most_spin_Å": 3.25, "neighbours": "4 N at 1.82 to 1.90 Å", "spin_on_each_atom": {"HSE06": 0.012, "DD-PBE0": 0.012, "r²SCAN": 0.012, "PBEsol": 0.012, "PBEsol on the mesh": 0.011}, "spin_in_its_sphere_in_HSE06": {"s": 0.006, "p": 0.005, "d": 0.001}, "isotropic_a_MHz": {"HSE06": 55.2, "DD-PBE0": 55.4, "r²SCAN": 55.7, "PBEsol": 60.8, "PBEsol on the mesh": 50.1}, "axial_b_MHz": {"HSE06": 2.02, "DD-PBE0": 2.03, "r²SCAN": 1.94, "PBEsol": 1.39, "PBEsol on the mesh": 2.02}, "principal_values_in_HSE06_MHz": [59.3, 53.3, 53.2], "axis_of_b_in_HSE06": "0.82 0.46 0.34", "quadrupole_coupling_eQVzz/h_MHz": {"HSE06": -4.54, "DD-PBE0": -4.54, "r²SCAN": -4.29, "PBEsol": -3.88, "PBEsol on the mesh": -4.29}, "η_in_HSE06": 0.57}, {"nucleus": "²⁷Al", "count": 1, "place_Å": "-3.81 4.07 0.07", "from_the_nearest_atom_with_the_most_spin_Å": 5.31, "neighbours": "4 N at 1.88 to 1.90 Å", "spin_on_each_atom": {"HSE06": 0.014, "DD-PBE0": 0.014, "r²SCAN": 0.014, "PBEsol": 0.015, "PBEsol on the mesh": 0.015}, "spin_in_its_sphere_in_HSE06": {"s": 0.006, "p": 0.005, "d": 0.001}, "isotropic_a_MHz": {"HSE06": 53.4, "DD-PBE0": 53.6, "r²SCAN": 55.5, "PBEsol": 61.9, "PBEsol on the mesh": 53.9}, "axial_b_MHz": {"HSE06": 2.14, "DD-PBE0": 2.15, "r²SCAN": 2.09, "PBEsol": 1.65, "PBEsol on the mesh": 2.16}, "principal_values_in_HSE06_MHz": [57.6, 51.3, 51.2], "axis_of_b_in_HSE06": "0.84 -0.38 -0.38", "quadrupole_coupling_eQVzz/h_MHz": {"HSE06": 2.12, "DD-PBE0": 2.13, "r²SCAN": 2.06, "PBEsol": 1.88, "PBEsol on the mesh": 2.03}, "η_in_HSE06": 0.95}, {"nucleus": "²⁷Al", "count": 1, "place_Å": "-0.73 0.47 -2.34", "from_the_nearest_atom_with_the_most_spin_Å": 2.84, "neighbours": "4 N at 1.90 to 1.94 Å", "spin_on_each_atom": {"HSE06": 0.121, "DD-PBE0": 0.122, "r²SCAN": 0.121, "PBEsol": 0.099, "PBEsol on the mesh": 0.115}, "spin_in_its_sphere_in_HSE06": {"s": 0.003, "p": 0.015, "d": 0.012}, "isotropic_a_MHz": {"HSE06": 23.7, "DD-PBE0": 24.1, "r²SCAN": 25.3, "PBEsol": 31.4, "PBEsol on the mesh": 26.5}, "axial_b_MHz": {"HSE06": 7.9, "DD-PBE0": 7.91, "r²SCAN": 7.98, "PBEsol": 6.44, "PBEsol on the mesh": 7.73}, "principal_values_in_HSE06_MHz": [39.5, 16.1, 15.5], "axis_of_b_in_HSE06": "0.14 0.86 0.49", "quadrupole_coupling_eQVzz/h_MHz": {"HSE06": -2.03, "DD-PBE0": -2.03, "r²SCAN": -2.01, "PBEsol": -2.03, "PBEsol on the mesh": -2.16}, "η_in_HSE06": 0.48}, {"nucleus": "¹⁴N", "count": 1, "place_Å": "-2.26 3.17 -0.50", "from_the_nearest_atom_with_the_most_spin_Å": 3.54, "neighbours": "4 Al at 1.88 to 1.93 Å", "spin_on_each_atom": {"HSE06": 0.06, "DD-PBE0": 0.06, "r²SCAN": 0.059, "PBEsol": 0.052, "PBEsol on the mesh": 0.055}, "spin_in_its_sphere_in_HSE06": {"s": 0.011, "p": 0.019}, "isotropic_a_MHz": {"HSE06": 33.8, "DD-PBE0": 33.9, "r²SCAN": 34.5, "PBEsol": 37.1, "PBEsol on the mesh": 30.5}, "core's_part_of_a_in_HSE06_MHz": -0.77, "axial_b_MHz": {"HSE06": 1.54, "DD-PBE0": 1.55, "r²SCAN": 1.56, "PBEsol": 1.16, "PBEsol on the mesh": 1.42}, "principal_values_in_HSE06_MHz": [36.8, 32.3, 32.1], "axis_of_b_in_HSE06": "0.76 -0.62 -0.20", "quadrupole_coupling_eQVzz/h_MHz": {"HSE06": 0.28, "DD-PBE0": 0.28, "r²SCAN": 0.31, "PBEsol": 0.31, "PBEsol on the mesh": 0.28}, "η_in_HSE06": 0.62}, {"nucleus": "¹⁴N", "count": 1, "place_Å": "-0.86 0.07 -0.46", "from_the_nearest_atom_with_the_most_spin_Å": 2.11, "neighbours": "1 B at 1.55 Å, 2 Al at 1.91 to 1.93 Å and 1 Sc at 2.11 Å", "spin_on_each_atom": {"HSE06": 0.054, "DD-PBE0": 0.054, "r²SCAN": 0.055, "PBEsol": 0.047, "PBEsol on the mesh": 0.051}, "spin_in_its_sphere_in_HSE06": {"s": 0.008, "p": 0.013}, "isotropic_a_MHz": {"HSE06": 25.0, "DD-PBE0": 25.1, "r²SCAN": 28.6, "PBEsol": 25.3, "PBEsol on the mesh": 20.8}, "core's_part_of_a_in_HSE06_MHz": -0.48, "axial_b_MHz": {"HSE06": 1.7, "DD-PBE0": 1.71, "r²SCAN": 1.68, "PBEsol": 1.45, "PBEsol on the mesh": 1.6}, "principal_values_in_HSE06_MHz": [28.4, 23.5, 23.1], "axis_of_b_in_HSE06": "-0.30 0.79 -0.53", "quadrupole_coupling_eQVzz/h_MHz": {"HSE06": -1.67, "DD-PBE0": -1.67, "r²SCAN": -1.66, "PBEsol": -1.58, "PBEsol on the mesh": -1.57}, "η_in_HSE06": 0.5}, {"nucleus": "¹⁴N", "count": 1, "place_Å": "0.88 1.36 -2.96", "from_the_nearest_atom_with_the_most_spin_Å": 2.86, "neighbours": "4 Al at 1.89 to 1.94 Å and 1 Sc at 2.86 Å", "spin_on_each_atom": {"HSE06": 0.042, "DD-PBE0": 0.042, "r²SCAN": 0.044, "PBEsol": 0.035, "PBEsol on the mesh": 0.039}, "spin_in_its_sphere_in_HSE06": {"s": 0.007, "p": 0.012}, "isotropic_a_MHz": {"PBEsol": 24.8, "PBEsol on the mesh": 18.2}, "core's_part_of_a_in_HSE06_MHz": -0.51, "axial_b_MHz": {"HSE06": 1.07, "DD-PBE0": 1.08, "r²SCAN": 1.16, "PBEsol": 0.78, "PBEsol on the mesh": 1.0}, "principal_values_in_HSE06_MHz": [25.0, 21.8, 21.8], "axis_of_b_in_HSE06": "0.73 -0.31 -0.61", "quadrupole_coupling_eQVzz/h_MHz": {"HSE06": 0.56, "DD-PBE0": 0.56, "r²SCAN": 0.57, "PBEsol": 0.61, "PBEsol on the mesh": 0.56}, "η_in_HSE06": 0.41}], "agreement_between_methods": {"about": "Each is against HSE06. The overlap is 1 − Σ|s − s′|/Σ(|s| + |s′|) over all atoms, and is 1 where their spins are the same. The counts and the mean are over the shells above that have a principal value of 5 MHz or more in HSE06, and the mean is of the changes' sizes, in the principal value whose axis lies nearest to that of HSE06's largest. DD-PBE0 has nearly HSE06's share of exact exchange in this host, so their agreement is little test.", "DD-PBE0": {"overlap_of_the_atoms'_spins": 1.0, "shells_with_the_same_sign_of_a": "8 of 8", "same_strongest_shell": true, "mean_change_in_the_largest_principal_value_percent": 1}, "r²SCAN": {"overlap_of_the_atoms'_spins": 0.97, "shells_with_the_same_sign_of_a": "8 of 8", "same_strongest_shell": true, "mean_change_in_the_largest_principal_value_percent": 8}, "PBEsol": {"overlap_of_the_atoms'_spins": 0.86, "shells_with_the_same_sign_of_a": "8 of 8", "same_strongest_shell": true, "mean_change_in_the_largest_principal_value_percent": 7}}, "host_crystal": {"space_group": "P6_3mc", "primitive_cell_Å": ["3.1071 0.0000 0.0000", "-1.5536 2.6908 0.0000", "0.0000 0.0000 4.9789"], "supercell_matrix": [[-4, 0, 0], [1, -2, 2], [2, 5, 0]], "nearest_image_Å": 12.4}, "run_times": ["a rough start in PBEsol or PBEsol+U, an HSE06 relaxation, and the couplings in HSE06 and then in the three other methods, and in PBEsol on a mesh, in VASP (160 atoms): 3,427 s on 16 vCPUs (AMD EPYC)."]}